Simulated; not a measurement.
{"formula": "SrMgBiF", "space_group": "P4/nmm", "property": "band gap under pressure", "method": {"name": "r²SCAN+rVV10, from cells of slightly less and more volume with the shape and atoms relaxed, at 0 K", "program": "dft", "known_error": "In our tests of r²SCAN on nine mostly stiff crystals without moments, the gap's dE/d ln V was on average 1.0 eV from the measured one and its dE/dP 7 meV per GPa, though a soft crystal's error per GPa can be many times that."}, "notes": ["The slopes leave out spin–orbit coupling, which can change them.", "The remaining notes are on the crystal's structure and ground state.", "Without spin–orbit coupling, the gap in r²SCAN+rVV10 of a compound of Pb, Bi or Po can be far wider than the real one, as it is in PbTe and Bi₂Te₃.", "With spin–orbit coupling a gap in r²SCAN+rVV10 is usually too narrow, so it needn't be nearer the real one than the gap without."], "caution": "Some of these results are doubtful; see the notes after them.", "structure": {"origin_choice": 2, "cell": {"a": 4.508, "c": 9.441}, "sites": [["Sr", "2c", 0.25, 0.25, 0.3763], ["Mg", "2a", 0.75, 0.25, 0], ["Bi", "2c", 0.25, 0.25, 0.8041], ["F", "2b", 0.75, 0.25, 0.5]], "relaxed_in": "r²SCAN+rVV10", "starting_structure": "a calculated one from the Alexandria database"}, "values": {"gap_slope_with_pressure_meV_per_GPa": -1.2, "gap_slope_with_log_volume_eV": 0.06, "least_direct_gap_slope_with_log_volume_eV": 0.24, "hydrostatic_bulk_modulus_GPa": 44.7}, "ground_state": {"method": "r²SCAN+rVV10", "program": "dft", "energy_above_hull_meV_per_atom": 14, "band_gap_eV": 1.24, "band_gap_with_spin_orbit_eV": 0.72, "magnetic_order": "none"}, "notes_on_the_results": {"notes": ["With 2% less and more volume (steps of 0.02 in ln V), and the shape and atoms relaxed, the pressure changes by +0.94 and −0.85 GPa, which is a bulk modulus of 44.7 GPa. Each 1% of volume changes a by 0.27% and c by 0.46%.", "The r²SCAN+rVV10 gap changes by −1 meV when squeezed and by +1 meV when stretched, so dE/d ln V is 0.06 eV and dE/dP is −1.2 meV per GPa.", "The least direct gap changes by −5 meV when squeezed and by +5 meV when stretched, so its dE/d ln V is 0.24 eV and its dE/dP is −5.4 meV per GPa.", "A slope of under 1 eV in the volume is within the method's error, so even its sign is unsure."]}, "run_times": {"this_property": ["r²SCAN+rVV10 relaxation in a fixed cell, 5 runs (8 atoms, 192 k-points): from 7 s (1 step) to 10 s (3 steps) on 16 vCPUs (AMD EPYC), summing to 43 s.", "r²SCAN+rVV10 single point with band energies, 3 runs (8 atoms, 75 k-points, bands at 32 k-points): 10 to 12 s each on 4 vCPUs (AMD EPYC), summing to 33 s.", "Together these used 14 vCPU-minutes."]}}